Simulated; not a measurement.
{"material": "amorphous SiO₂/largely crystalline HfO₂ with an oxide layer of 75% Ti and 25% Ga", "family": "dipole layers between amorphous silica and largely crystalline hafnia", "design": {"dopant": "Ga", "codopant": "Ti", "share": 75}, "added_cations_1e14_per_cm2": {"Ga": 1.81, "Ti": 5.44}, "method": "Learned potentials made this structure. NEP89 quenched the two films, and PET-MAD relaxed them, and then, with every mass set to 25 u, melted the middle of the stack at 5000 K, held it at 3200 K for 4.5 ps, cooled it to 1400 K in 9 ps and then to 100 K, and relaxed it. r²SCAN at 500 eV (PAW, Γ point, dipole correction) then relaxed it for up to 12 steps, towards 0.12 eV/Å. Atoms tagged 0 stayed where the potentials put them, and those tagged 2 moved as one body. The undoped stacks' and crystalline oxides' values were calculated beforehand in the DFT code, with the same PAW files. A threshold shift is the vacuum step of a blank, which is the same stack with a layer of HfO₂, less this stack's.", "check_against_measurements": "This method missed its check: for six elements, differences between mean shifts were 0.32 V off, where 0.25 was allowed and predicting no change gives 0.44. That supports a large change's direction, and not its size. The other quantities are unchecked. No measured shift was compared for Ga. Measured with Ti alone, in other stacks: about +0.25 V for 1 nm of its oxide (Maeng et al., Applied Physics Letters 96, 082905, 2010).", "limits": "There is no silicon channel, gate metal or fixed charge, and the layer was put at the interface by hand. The potentials have no explicit long-range electrostatics. PET-MAD's energies favour large dipoles more than r²SCAN's do, so it probably exaggerates differences between layers. The slab's free faces can set its gap. The melt's height is fixed by an assumed volume for each oxide, which the added thickness mostly repeats.", "note": "This is one small glass. Its step scatters from glass to glass by 0.6 to 1.2 V, depending on the layer, so only the mean of many is a prediction. A state's shares are as the DFT code divides it among the atoms, and another division would give other shares.", "zero_of_the_shifts": "The blank only adds HfO₂ to HfO₂, which should shift nothing, yet its vacuum step lies 0.26 ± 0.05 V from that of the stack with no layer, for an unknown cause. So the zero of these shifts is unsure by about that much, and those from the blank were mostly more negative than the measured ones.", "threshold_shift_of_all_cells_V": {"mean": 0.003, "standard_error": 0.065, "cells": 126, "mean_from_the_stack_with_no_layer": 0.259}, "r2SCAN": {"vacuum_step_hafnia_less_silica_eV": -1.094, "slab_gap_eV": 3.16, "highest_filled_state_shares": {"O": 0.94, "Si": 0.0, "Hf": 0.05, "Ti": 0.01, "Ga": 0.0}, "lowest_empty_state_shares": {"O": 0.18, "Si": 0.0, "Hf": 0.03, "Ti": 0.79, "Ga": 0.0}, "threshold_shift_V": 0.64, "largest_force_left_eV_per_angstrom": 0.112, "dopants": {"Ga": {"effective_coordination_number": 3.83, "oxygen_bond_angstrom": 1.857, "share_of_its_oxygens_on_Si": 0.62, "share_of_its_oxygens_on_Hf": 0.5}, "Ti": {"effective_coordination_number": 4.1, "oxygen_bond_angstrom": 1.869, "share_of_its_oxygens_on_Si": 0.54, "share_of_its_oxygens_on_Hf": 0.54}}, "Si_O_Si_bridges": 39, "oxygens_on_one_Si": 19, "O_O_bonds": 0}, "structure_from_the_learned_potentials": {"cell_angstrom": [10.5, 10.5, 29.0], "elements": "O O Si Si Si O O O Si O O Si O O Si O Si O Si Si O O O O O Si O Si O O O O Si O Si Si O O Si O O O O Si O O O O O O Si O O Si O O O O O O Si O Si O Si Si O O O Si Si O O O O O O O Hf O O Hf O Hf O Hf Hf O Hf O Hf Hf O O Hf O O O Hf O O O O O O Hf O O Hf O O Hf O O Hf O Hf O Hf O Hf Hf Hf O Hf O Hf O O O Hf O O O O O O O O O Hf O O Hf O Ti O O Ga O O O Ti O Ga Ti O O Ti O Ti Ti O O O O O", "tags": "11100011100110011011101000011110000000100010011110101111001111101011100022111121112122111221121122212221122111211111211112212211121212112211111211111111111111111111111", "positions_angstrom": [[0.956, 1.164, 12.725], [9.737, 0.258, 10.797], [0.727, 6.714, 10.886], [5.177, 0.056, 6.851], [10.236, 8.836, 7.237], [8.065, 0.122, 8.55], [5.29, 7.313, 16.385], [1.301, 1.978, 10.255], [8.589, 4.129, 15.218], [1.141, 4.42, 7.63], [4.697, 5.555, 5.67], [5.5, 7.578, 14.789], [9.633, 2.705, 11.536], [2.021, 5.082, 5.266], [1.091, 3.98, 6.064], [3.226, 5.462, 9.589], [3.301, 5.616, 13.68], [6.965, 6.523, 6.814], [8.991, 9.878, 9.652], [5.045, 3.685, 9.243], [1.02, 6.415, 9.317], [5.476, 10.496, 8.414], [7.935, 6.644, 9.201], [4.266, 1.364, 6.452], [8.49, 2.088, 6.821], [3.159, 6.142, 5.796], [2.283, 10.496, 5.48], [5.282, 0.785, 9.815], [9.836, 7.517, 10.902], [0.546, 7.679, 16.103], [1.534, 7.696, 11.944], [9.384, 10.019, 6.441], [2.674, 8.983, 5.994], [4.204, 9.258, 6.571], [2.622, 1.268, 6.464], [8.585, 3.684, 6.477], [8.774, 4.814, 7.658], [2.877, 6.382, 7.383], [2.634, 1.767, 9.375], [6.706, 0.15, 6.244], [2.934, 7.616, 5.112], [1.292, 8.655, 6.826], [7.395, 3.849, 17.715], [8.154, 0.487, 6.972], [1.854, 2.555, 5.886], [7.891, 8.789, 10.211], [3.497, 3.1, 8.942], [5.005, 7.307, 10.697], [3.692, 0.865, 10.186], [9.471, 7.399, 7.044], [8.125, 8.121, 13.632], [7.084, 4.106, 5.886], [7.121, 7.347, 14.673], [0.169, 1.494, 11.326], [5.861, 2.296, 9.535], [4.661, 6.397, 14.104], [10.009, 3.853, 5.631], [5.543, 4.683, 8.034], [1.505, 9.563, 14.143], [8.271, 5.514, 11.363], [8.312, 7.067, 10.727], [7.393, 7.709, 12.173], [1.888, 0.64, 13.954], [2.164, 1.002, 8.024], [4.279, 5.856, 10.758], [2.068, 5.464, 8.446], [1.669, 1.543, 15.347], [6.42, 1.331, 14.335], [9.654, 7.6, 13.667], [8.352, 6.4, 7.676], [6.032, 5.204, 6.56], [10.206, 9.215, 8.817], [9.366, 3.282, 22.243], [1.86, 10.143, 21.624], [9.247, 5.165, 16.363], [7.668, 6.465, 18.414], [2.414, 2.986, 17.892], [1.179, 0.456, 17.88], [3.303, 8.543, 22.073], [6.687, 0.959, 19.013], [4.418, 1.741, 16.717], [5.987, 2.484, 17.859], [9.945, 8.627, 23.888], [5.956, 3.732, 21.089], [1.891, 1.548, 23.549], [3.072, 1.507, 21.886], [6.47, 5.555, 16.83], [5.021, 5.676, 21.067], [0.065, 1.893, 16.624], [4.12, 3.325, 22.039], [8.678, 1.364, 22.039], [0.413, 0.08, 19.906], [5.094, 9.046, 14.358], [6.802, 4.699, 22.784], [5.908, 10.405, 20.923], [0.434, 8.596, 19.019], [9.757, 6.977, 22.002], [7.204, 7.69, 23.814], [5.928, 6.563, 22.863], [4.953, 3.355, 19.282], [9.871, 10.118, 21.748], [1.496, 3.499, 21.75], [1.972, 8.595, 23.703], [6.682, 1.898, 21.483], [5.264, 5.996, 18.533], [0.618, 6.869, 23.463], [1.714, 6.759, 21.764], [9.959, 1.767, 20.441], [6.221, 7.164, 19.852], [2.425, 4.964, 19.921], [1.884, 4.974, 23.772], [4.863, 0.353, 15.173], [9.772, 0.146, 15.934], [0.777, 3.756, 15.749], [3.142, 0.977, 18.213], [5.587, 8.756, 18.729], [8.711, 5.187, 22.004], [7.51, 9.021, 20.204], [0.918, 3.368, 19.748], [0.405, 5.879, 18.126], [1.543, 7.046, 19.617], [3.015, 5.12, 22.064], [0.503, 3.331, 23.444], [3.72, 9.87, 16.945], [8.374, 8.486, 22.409], [9.887, 1.366, 23.731], [3.634, 4.917, 18.22], [10.136, 4.933, 20.313], [8.092, 9.711, 13.906], [7.371, 10.28, 22.407], [7.514, 9.741, 18.27], [9.907, 5.157, 23.784], [8.624, 8.519, 17.056], [5.388, 8.335, 21.626], [7.451, 6.8, 21.432], [3.01, 8.281, 20.169], [3.933, 6.71, 23.124], [4.299, 10.467, 22.311], [7.054, 4.557, 15.174], [3.485, 0.82, 13.846], [8.948, 4.894, 18.628], [2.506, 5.182, 16.52], [7.668, 4.416, 20.268], [0.679, 10.216, 23.337], [8.793, 2.484, 15.571], [10.228, 9.151, 17.127], [2.917, 6.962, 18.105], [3.383, 5.646, 12.085], [6.132, 8.69, 11.027], [0.547, 5.266, 11.62], [9.339, 10.484, 18.54], [4.939, 4.209, 16.786], [0.668, 5.829, 16.352], [5.907, 10.45, 11.042], [4.161, 8.238, 17.647], [0.981, 7.888, 13.693], [3.246, 4.082, 14.231], [10.102, 3.139, 18.198], [9.508, 4.443, 12.054], [4.239, 0.67, 19.854], [2.574, 3.439, 15.792], [7.906, 0.647, 15.05], [1.965, 1.592, 20.041], [1.948, 6.379, 14.247], [5.28, 4.577, 10.59], [9.356, 4.409, 13.842], [6.823, 0.15, 16.469]]}, "structure_after_r2SCAN": {"cell_angstrom": [10.5, 10.5, 29.0], "elements": "O O Si Si Si O O O Si O O Si O O Si O Si O Si Si O O O O O Si O Si O O O O Si O Si Si O O Si O O O O Si O O O O O O Si O O Si O O O O O O Si O Si O Si Si O O O Si Si O O O O O O O Hf O O Hf O Hf O Hf Hf O Hf O Hf Hf O O Hf O O O Hf O O O O O O Hf O O Hf O O Hf O O Hf O Hf O Hf O Hf Hf Hf O Hf O Hf O O O Hf O O O O O O O O O Hf O O Hf O Ti O O Ga O O O Ti O Ga Ti O O Ti O Ti Ti O O O O O", "tags": "11100011100110011011101000011110000000100010011110101111001111101011100022111121112122111221121122212221122111211111211112212211121212112211111211111111111111111111111", "positions_angstrom": [[0.956, 0.997, 12.708], [9.725, 0.213, 10.802], [0.71, 6.654, 10.892], [5.177, 0.056, 6.851], [10.236, 8.836, 7.237], [8.065, 0.122, 8.55], [5.297, 7.076, 16.408], [1.312, 1.932, 10.274], [8.545, 3.926, 15.194], [1.141, 4.42, 7.63], [4.697, 5.555, 5.67], [5.462, 7.335, 14.803], [9.658, 2.631, 11.572], [2.021, 5.082, 5.266], [1.091, 3.98, 6.064], [3.218, 5.44, 9.589], [3.258, 5.43, 13.666], [6.965, 6.523, 6.814], [8.98, 9.859, 9.647], [5.054, 3.669, 9.236], [1.015, 6.396, 9.319], [5.476, 10.496, 8.414], [7.907, 6.627, 9.194], [4.266, 1.364, 6.452], [8.49, 2.088, 6.821], [3.159, 6.142, 5.796], [2.283, 10.496, 5.48], [5.291, 0.774, 9.821], [9.831, 7.473, 10.889], [0.469, 7.403, 16.123], [1.517, 7.605, 11.97], [9.384, 10.019, 6.441], [2.674, 8.983, 5.994], [4.204, 9.258, 6.571], [2.622, 1.268, 6.464], [8.585, 3.684, 6.477], [8.774, 4.814, 7.658], [2.877, 6.382, 7.383], [2.643, 1.747, 9.384], [6.706, 0.15, 6.244], [2.934, 7.616, 5.112], [1.292, 8.655, 6.826], [7.32, 3.536, 17.698], [8.154, 0.487, 6.972], [1.854, 2.555, 5.886], [7.893, 8.765, 10.202], [3.504, 3.081, 8.944], [4.969, 7.289, 10.703], [3.703, 0.848, 10.191], [9.471, 7.399, 7.044], [8.077, 7.951, 13.601], [7.084, 4.106, 5.886], [7.072, 7.148, 14.602], [0.183, 1.418, 11.33], [5.872, 2.283, 9.536], [4.634, 6.113, 14.183], [10.009, 3.853, 5.631], [5.543, 4.683, 8.034], [1.43, 9.381, 14.185], [8.3, 5.44, 11.327], [8.313, 7.004, 10.719], [7.374, 7.606, 12.114], [1.85, 0.434, 13.939], [2.164, 1.002, 8.024], [4.272, 5.824, 10.759], [2.068, 5.464, 8.446], [1.602, 1.322, 15.327], [6.319, 1.121, 14.376], [9.604, 7.426, 13.648], [8.352, 6.4, 7.676], [6.032, 5.204, 6.56], [10.206, 9.215, 8.817], [9.285, 2.942, 22.247], [1.779, 9.802, 21.628], [9.183, 4.9, 16.398], [7.586, 6.158, 18.419], [2.331, 2.696, 17.872], [1.069, 0.199, 17.884], [3.222, 8.203, 22.077], [6.584, 0.622, 19.0], [4.342, 1.435, 16.75], [5.918, 2.166, 17.857], [9.864, 8.286, 23.892], [5.873, 3.391, 21.105], [1.81, 1.208, 23.553], [2.991, 1.166, 21.89], [6.382, 5.247, 16.842], [4.936, 5.336, 21.075], [0.011, 1.646, 16.608], [4.039, 2.984, 22.043], [8.596, 1.023, 22.043], [0.333, -0.244, 19.918], [5.0, 8.789, 14.378], [6.72, 4.359, 22.788], [5.825, 10.071, 20.931], [0.397, 8.286, 19.006], [9.676, 6.636, 22.006], [7.122, 7.349, 23.818], [5.847, 6.223, 22.867], [4.888, 3.033, 19.282], [9.79, 9.778, 21.752], [1.415, 3.158, 21.754], [1.891, 8.254, 23.707], [6.605, 1.557, 21.467], [5.17, 5.684, 18.534], [0.536, 6.529, 23.467], [1.633, 6.418, 21.768], [9.865, 1.429, 20.437], [6.133, 6.834, 19.865], [2.348, 4.643, 19.922], [1.802, 4.633, 23.776], [4.804, 0.093, 15.202], [9.657, -0.08, 15.994], [0.702, 3.535, 15.734], [3.051, 0.686, 18.23], [5.494, 8.433, 18.749], [8.63, 4.846, 22.008], [7.41, 8.681, 20.203], [0.837, 3.054, 19.752], [0.34, 5.561, 18.153], [1.474, 6.728, 19.62], [2.933, 4.779, 22.068], [0.422, 2.991, 23.448], [3.621, 9.571, 16.978], [8.292, 8.146, 22.413], [9.806, 1.026, 23.735], [3.557, 4.594, 18.224], [10.046, 4.593, 20.323], [8.026, 9.538, 13.888], [7.289, 9.939, 22.411], [7.406, 9.412, 18.262], [9.826, 4.817, 23.788], [8.53, 8.228, 17.005], [5.306, 7.994, 21.63], [7.371, 6.467, 21.437], [2.943, 7.948, 20.175], [3.852, 6.369, 23.128], [4.218, 10.127, 22.315], [7.006, 4.351, 15.157], [3.448, 0.586, 13.861], [8.857, 4.577, 18.634], [2.45, 4.912, 16.5], [7.574, 4.086, 20.264], [0.598, 9.876, 23.341], [8.76, 2.278, 15.504], [10.121, 8.88, 17.139], [2.838, 6.645, 18.099], [3.383, 5.564, 12.082], [6.132, 8.654, 10.97], [0.547, 5.201, 11.621], [9.231, 10.091, 18.601], [4.861, 3.893, 16.779], [0.595, 5.564, 16.378], [5.917, 10.417, 11.031], [4.077, 7.931, 17.65], [0.936, 7.706, 13.708], [3.133, 3.879, 14.164], [10.023, 2.836, 18.195], [9.513, 4.367, 12.066], [4.144, 0.378, 19.884], [2.497, 3.217, 15.734], [7.83, 0.456, 15.046], [1.879, 1.278, 20.041], [1.932, 6.214, 14.245], [5.288, 4.564, 10.578], [9.343, 4.322, 13.861], [6.761, -0.104, 16.464]]}, "run_times": ["melt and quench of 2 cells with the learned potential PET-MAD, 64 runs (167 atoms): 2,525 to 5,817 s each on 4 vCPUs (AMD EPYC, Intel Xeon).", "r²SCAN relaxation, 128 runs (167 atoms): 104 to 1,191 s each on 16 vCPUs (AMD EPYC, Intel Xeon).", "HSE06 single point, 4 runs (167 atoms): 773 to 1,158 s each on 16 vCPUs (Intel Xeon)."]}